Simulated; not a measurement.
{"formula": "LaRhAsN", "space_group": "P4/nmm", "property": "surface energy and work function", "of": {"face": "(0 0 1)", "terminations": ["As, with 2 Rh at 1.39 Å beneath it as cut", "La, with N at 0.30 Å beneath it as cut"]}, "method": {"name": "r²SCAN on a slab", "program": "dft", "known_error": "In our r²SCAN tests, work functions were 0.2 eV too low on average and up to 0.7 (37 faces of 16 crystals), and five elements' mean surface energies within 21% of measurement; compounds' are untested."}, "notes": ["The surface stress is rough: in our test on one face of a metal, it went from 0.8 to 1.9 N/m with the mesh and the thickness.", "The cut breaks 25.2 La–As (3.23 Å), 25.2 La–Rh (3.57 Å) and 6.3 As–N (1.87 Å) bonds per nm², for the two new faces together.", "The slab's two sides differ, so its energy and stress are their means, and any pair of numbers is in the order of the terminations.", "The slab is bare and stoichiometric. A learned potential (PET-OMat) chose its cut and starting positions, from which r²SCAN relaxed it, with its middle held. A reconstruction may have been missed, and no other thickness was tried."], "caution": "Some of these results are doubtful; see the notes after them.", "values": {"mean_surface_energy_J_per_m2": 0.84, "work_function_eV": [4.54, 1.4], "mean_tensile_surface_stress_averaged_over_directions_N_per_m": 1.6, "outer_atoms_move_out_from_slab_middle_A": [{"As": -0.02}, {"La": -0.09}]}, "structure": {"origin_choice": 2, "cell": {"a": 3.984, "c": 8.604}, "sites": [["La", "2c", 0.25, 0.25, 0.3441], ["Rh", "2a", 0.75, 0.25, 0], ["As", "2c", 0.25, 0.25, 0.8389], ["N", "2c", 0.25, 0.25, 0.6211]], "relaxed_in": "r²SCAN", "starting_structure": "a calculated one from the Alexandria database", "slab": {"atoms": 32, "thickness_A": 17.2, "surface_cell": {"a": 5.63, "b": 5.63, "gamma": 90.0}}}, "ground_state": {"method": "r²SCAN", "program": "dft", "energy_above_hull_meV_per_atom": 0, "magnetic_order": "ferromagnetic", "kind_of_order_is_decided_in_this_method": false}, "notes_on_the_results": {"notes": ["Relaxing doubles the face's cell.", "The slab loses the crystal's weak moments, of up to 0.07 μB, so its energy is counted from the crystal without them. A run can lose moments even where they would lower its energy, so a slab with moments may be lower.", "The remaining notes are on the crystal's structure and ground state.", "The magnetic order is undecided, since the lowest states are too close to rank with confidence. DFT often gives a metal weak moments that the real one lacks, so this one's may not be real."]}, "run_times": {"this_property": ["The learned potential PET-OMat, first guess at the structure, which DFT may not use (8 atoms): 7 s on 4 vCPUs (Intel Xeon).", "The learned potential PET-OMat, screening and relaxations of candidate slabs, 3 runs (at most 96 atoms): from 29 s (1 face) to 4.0 min (13 faces) on 16 vCPUs, summing to 5.3 min.", "r²SCAN relaxation in a fixed cell, 6 runs (spin-polarised, cell with vacuum): from 89 s to 5.4 min (both of those: 32 atoms, 40 k-points, 6 steps) on 16 vCPUs, summing to 17 min.", "r²SCAN single point, 10 runs: from 20 s (16 atoms, 800 k-points) to 1.7 min (32 atoms, 100 k-points, cell with vacuum) on 16 vCPUs, summing to 8.1 min.", "r²SCAN single point, 2 runs (8 atoms): 64 s (1,666 k-points) and 99 s (1,610 k-points) on 4 vCPUs (Intel Xeon).", "Together these used 8.2 vCPU-hours.", "These runs were for 3 cuts of its faces together."]}}